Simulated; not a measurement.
{"property": "binding energies and charge levels of a defect pair", "host": "monoclinic HfO₂", "formula": "HfO2", "space_group": "P2_1/c", "defect": "Sr on a site of Hf next to Ti on a site of Hf", "symbol": "Sr_Hf–Ti_Hf", "method": "The defects' values and the gaps are calculated by DFT, and not measured. The main ones are the hybrid HSE06's, with PBE0's and r²SCAN's beside them where those were obtained. The program is the DFT code, a plane-wave PAW code, at 420 eV, with one mean-value k-point in each supercell. In every functional the cell is held at r²SCAN's lattice, and the host's sites and the distances between them are r²SCAN's. At each charge r²SCAN relaxed many starts in the small cell (sites, bonds made or broken, spins and random moves), and the best of those in the main cell. HSE06 then relaxed the best few at the charges that might be stable, with further starts where a carrier might settle on one atom. PBE0, whose gap is wider, relaxed HSE06's lowest states again. Charged cells have Kumagai and Oba's correction (Phys. Rev. B 89, 195205), by our own code, with the static permittivity. Band edges are the perfect crystal's in the same functional, a hybrid's from a coarse mesh plus r²SCAN's change to a fine one, and they aren't shifted to the measured gap. As a check of the size, r²SCAN's lowest structures were relaxed again in the large cell. There is no spin–orbit coupling, dispersion term or vibrational energy. Each run's spin is collinear and fixed. Open shells with no net spin were tried only on dangling bonds in a covalent crystal, or where some moments had turned over by themselves. Holes on separate anions were mostly tried only with parallel spins, so their net spin is undecided.", "known_error": "Against 60 measured levels of pairs, most of them in Si and none a deep one in an oxide, this method's HSE06 missed by 0.09 eV on average and by at most 0.42, so close levels or spins may be in the wrong order, and 14 of the 60 came out metastable or at or beyond a band's edge. Against 18 measured binding energies HSE06 missed by 0.21 eV on average and by at most 0.74, nearly always binding too strongly. Other functionals' values weren't checked against measurements. Levels in wide-gap oxides and nitrides are probably less sure, since they move with the share of exact exchange. The large cell moved about 95% of r²SCAN's levels and bindings by 0.09 eV or less, though it tends to move a layered host's further. Searching 61 defects again, with three times the random moves, found a lower state in HSE06 for 5 of them, by 0.2 to 0.5 eV, and at 7 of 183 stable charges.", "definitions": "The two parts are nearest neighbours of their kinds of site, and an interstitial lies beside its partner or on an atom beside it. A binding energy is the separate parts' energy less the pair's, so it's positive where they attract. At a fixed charge the parts share it in the cheapest way that their counted states allow, which may leave a hole (h⁺) or an electron (e⁻) to the crystal. At a given Fermi level each has its own stable charge, and electrons come and go at that level. A neutral defect is the lowest of its neutral state and its charged ones with their carriers given to the crystal, at the band's edge or self-trapped. Each charge has the lowest sites, shape and spin that were found for it, so a level may join states on unlike sites. Levels are thermodynamic. Stable charges, structures and unlabelled values are HSE06's. A level at or just beyond an edge is of a localised state, and may lie inside the real gap, above all where HSE06's is too narrow. Another functional's values are for the same charges, from its own valence band, and may lie outside its own gap. They're left out where no such state was obtained in it, or its lowest isn't counted. A state isn't counted if a carrier has over 30% of its weight spread on the far half of the atoms, so shallow, hydrogen-like levels are missing, and such a donor or acceptor shows as charged across the gap. Nor is one in which the host breaks down at an extreme charge, by joining its anions with more holes than the parts bring or by further atoms leaving their sites, though most that have a milder charge's shape do count, as do most pairs with v_O at +2. Such states weren't searched in full. A state's energy is its cell's less the perfect cell's, with its electrons exchanged at the valence band's top and no reservoir for its atoms. Its nearest atoms are in Å from its middle. An atom's moment is the spin in its share of the cell, which can be a neighbour's dangling bond's. A small v is a vacancy.", "notes_with_values_in_HSE06_unless_they_name_another_method": ["Some of these results are doubtful; see the notes after them."], "band_gap_eV": {"HSE06": 5.69, "PBE0": 6.45, "r2SCAN": 4.59}, "binding_energies": {"at_fixed_charge": [{"reaction": "Sr_Hf(+1) + Ti_Hf(0) → Sr_Hf–Ti_Hf(+1)", "binding_eV": {"HSE06": 0.74, "r2SCAN": 0.76}}, {"reaction": "Sr_Hf(0) + Ti_Hf(0) → Sr_Hf–Ti_Hf(0)", "binding_eV": {"HSE06": 0.85, "PBE0": 0.85, "r2SCAN": 0.77, "r2SCAN_in_the_large_cell": 0.76}}, {"reaction": "Sr_Hf(-2) + Ti_Hf(0) → Sr_Hf–Ti_Hf(-2)", "binding_eV": {"HSE06": 0.49, "PBE0": 0.49, "r2SCAN": 0.42, "r2SCAN_in_the_large_cell": 0.41}}, {"reaction": "Sr_Hf(-2) + Ti_Hf(-1) → Sr_Hf–Ti_Hf(-3)", "binding_eV": {"HSE06": -0.2, "PBE0": -0.2, "r2SCAN": -0.2, "r2SCAN_in_the_large_cell": -0.23}}], "by_fermi_level_in_HSE06": [{"fermi_level": "the host's own trapped hole's", "reaction": "Sr_Hf(+2) + Ti_Hf(+1) + 2 e⁻ → Sr_Hf–Ti_Hf(+1)", "binding_eV": {"HSE06": 0.26}}, {"fermi_level": "mid-gap", "reaction": "Sr_Hf(-2) + Ti_Hf(0) → Sr_Hf–Ti_Hf(-2)", "binding_eV": {"HSE06": 0.49}}, {"fermi_level": "the conduction band's bottom", "reaction": "Sr_Hf(-2) + Ti_Hf(-2) → Sr_Hf–Ti_Hf(-3) + e⁻", "binding_eV": {"HSE06": -0.58}}], "between_neutral_defects_in_HSE06": {"binding_eV": {"HSE06": 0.85}, "with_their_carriers_in_the_crystal": []}, "further_apart_in_r2SCAN": {"charge": -2, "about": "Some pairings beyond nearest neighbours, on the nearest pair's kinds of site, each relaxed once at its spin, with no search. A negative energy means that it's bound more strongly.", "pairings": [{"sites_apart_Å": 4.54, "energy_above_the_nearest_pair_eV": {"r2SCAN": 0.39}}]}}, "stable_charges_in_HSE06": [1, 0, -2, -3], "charge_transition_levels": [{"transition": "(+1/0)", "above_valence_band_eV": {"HSE06": 0.48, "r2SCAN": -0.08}, "below_conduction_band_in_HSE06_eV": 5.21}, {"transition": "(0/-2)", "above_valence_band_eV": {"HSE06": 1.39, "PBE0": 1.77, "r2SCAN": 0.58, "r2SCAN_in_the_large_cell": 0.6}, "below_conduction_band_in_HSE06_eV": 4.3}, {"transition": "(-2/-3)", "above_valence_band_eV": {"HSE06": 4.42, "PBE0": 4.8, "r2SCAN": 3.95, "r2SCAN_in_the_large_cell": 3.96}, "below_conduction_band_in_HSE06_eV": 1.26}], "levels_of_metastable_charges_between": [{"transition": "(0/-1)", "above_valence_band_eV": {"HSE06": 1.54, "r2SCAN": 0.55}, "below_conduction_band_in_HSE06_eV": 4.15}, {"transition": "(-1/-2)", "above_valence_band_eV": {"HSE06": 1.24, "r2SCAN": 0.61}, "below_conduction_band_in_HSE06_eV": 4.45}], "parts_alone": {"Sr_Hf": {"stable_charges_in_HSE06": [2, 1, 0, -2], "charge_transition_levels": [{"transition": "(+2/+1)", "above_valence_band_eV": {"HSE06": 0.38, "PBE0": 0.76, "r2SCAN": -0.19, "r2SCAN_in_the_large_cell": -0.18}, "below_conduction_band_in_HSE06_eV": 5.3}, {"transition": "(+1/0)", "above_valence_band_eV": {"HSE06": 0.59, "PBE0": 0.97, "r2SCAN": -0.08, "r2SCAN_in_the_large_cell": -0.08}, "below_conduction_band_in_HSE06_eV": 5.1}, {"transition": "(0/-2)", "above_valence_band_eV": {"HSE06": 1.21, "PBE0": 1.59, "r2SCAN": 0.41, "r2SCAN_in_the_large_cell": 0.42}, "below_conduction_band_in_HSE06_eV": 4.48}], "levels_of_metastable_charges_between": [{"transition": "(0/-1)", "above_valence_band_eV": {"HSE06": 1.33, "PBE0": 1.72, "r2SCAN": 0.38, "r2SCAN_in_the_large_cell": 0.38}, "below_conduction_band_in_HSE06_eV": 4.36}, {"transition": "(-1/-2)", "above_valence_band_eV": {"HSE06": 1.08, "PBE0": 1.47, "r2SCAN": 0.44, "r2SCAN_in_the_large_cell": 0.46}, "below_conduction_band_in_HSE06_eV": 4.6}]}, "Ti_Hf": {"stable_charges_in_HSE06": [1, 0, -1, -2], "charge_transition_levels": [{"transition": "(+1/0)", "above_valence_band_eV": {"HSE06": 0.31, "PBE0": 0.69}, "below_conduction_band_in_HSE06_eV": 5.38}, {"transition": "(0/-1)", "above_valence_band_eV": {"HSE06": 3.74, "PBE0": 4.12, "r2SCAN": 3.33, "r2SCAN_in_the_large_cell": 3.33}, "below_conduction_band_in_HSE06_eV": 1.95}, {"transition": "(-1/-2)", "above_valence_band_eV": {"HSE06": 5.31, "PBE0": 5.71, "r2SCAN": 4.45, "r2SCAN_in_the_large_cell": 4.45}, "below_conduction_band_in_HSE06_eV": 0.38}]}}, "states": [{"method": "HSE06", "charge": 1, "stable_for_fermi_levels_eV": [0.0, 0.48], "net_spin_μB": 1, "structure": "One O lies between the sites, with 1 O at 1.45 Å, 1 Ti at 1.99 Å, 2 Hf at 2.18 to 2.87 Å and 1 Sr at 2.83 Å. One Sr lies 0.33 Å from a 7-fold site of Hf, with 7 O at 2.30 to 2.83 Å. One Ti lies 0.45 Å from a 7-fold site of Hf, with 6 O at 1.81 to 2.20 Å. A 3-fold site of O is empty, 1.09 Å from the O, 1.75 Å from the Sr and 2.41 Å from the Ti. Its largest moments, in μB, are 0.72 on O and 0.23 on O.", "energy_eV": {"HSE06": 25406.044}, "of_which_Kumagai_Oba_correction_eV": -0.111, "nearest_atoms": ["O 0.82 -0.02 0.55", "Sr -1.65 1.20 -0.07", "Ti 0.99 -1.52 -0.75", "O 2.09 0.01 1.26", "O -0.67 -2.24 -0.70", "O 2.06 -2.74 -1.69", "O 0.19 -0.48 -2.17", "O 1.70 -2.54 0.88", "Hf 0.56 1.08 2.42", "O 2.56 -0.13 -1.43", "O -2.66 -0.23 -1.55", "O -0.76 3.30 -0.58", "O -1.08 2.06 2.07", "O -3.06 -0.26 1.23", "O -3.02 2.51 -1.74", "O -3.51 2.57 1.06", "O 1.63 2.55 0.99", "O -0.61 -0.52 2.89", "Hf 3.23 1.43 -0.05", "O -0.19 5.45 0.24"]}, {"method": "HSE06", "charge": 0, "stable_for_fermi_levels_eV": [0.48, 1.39], "net_spin_μB": 0, "structure": "One O lies between the sites, with 1 O at 1.45 Å, 1 Ti at 1.99 Å, 2 Hf at 2.18 to 2.87 Å and 1 Sr at 2.84 Å. One Sr lies 0.33 Å from a 7-fold site of Hf, with 7 O at 2.25 to 2.84 Å. One Ti lies 0.45 Å from a 7-fold site of Hf, with 6 O at 1.81 to 2.18 Å. A 3-fold site of O is empty, 1.10 Å from the O, 1.75 Å from the Sr and 2.41 Å from the Ti.", "energy_eV": {"HSE06": 25406.524}, "of_which_Kumagai_Oba_correction_eV": 0, "nearest_atoms": ["O 0.83 -0.02 0.56", "Sr -1.66 1.20 -0.06", "Ti 1.00 -1.51 -0.75", "O 2.10 0.01 1.26", "O -0.66 -2.23 -0.71", "O 2.05 -2.75 -1.69", "O 0.19 -0.47 -2.18", "O 1.70 -2.54 0.87", "Hf 0.56 1.09 2.41", "O 2.56 -0.14 -1.43", "O -0.67 3.10 -0.77", "O -2.67 -0.23 -1.56", "O -1.08 2.07 2.07", "O -3.09 -0.28 1.23", "O -3.07 2.50 -1.73", "O -3.52 2.57 1.06", "O 1.63 2.55 1.00", "O -0.62 -0.51 2.88", "Hf 3.21 1.45 -0.06"], "next_state_found": {"method": "HSE06", "higher_by_eV": {"HSE06": 0.09}, "net_spin_μB": 0, "structure": "One O lies between the sites, with 1 O at 1.45 Å, 1 Ti at 2.01 Å, 1 Hf at 2.12 Å and 1 Sr at 2.69 Å. One Sr lies 0.36 Å from a 7-fold site of Hf, with 7 O at 2.25 to 2.69 Å. One Ti lies 0.36 Å from a 7-fold site of Hf, with 7 O at 1.76 to 2.57 Å. A 3-fold site of O is empty, 1.04 Å from the O, 1.71 Å from the Sr and 2.42 Å from the Ti."}}, {"method": "HSE06", "charge": -1, "stable_for_fermi_levels_eV": null, "net_spin_μB": 1, "structure": "One Sr lies on a 7-fold site of Hf, with 7 O at 2.26 to 2.55 Å. One Ti lies 0.30 Å from a 7-fold site of Hf, with 6 O at 1.84 to 2.16 Å. Those two atoms are 3.75 Å apart. Its largest moments, in μB, are 0.59 on O and 0.37 on O.", "energy_eV": {"HSE06": 25408.065}, "of_which_Kumagai_Oba_correction_eV": 0.294}, {"method": "HSE06", "charge": -2, "stable_for_fermi_levels_eV": [1.39, 4.42], "net_spin_μB": 0, "structure": "One Sr lies on a 7-fold site of Hf, with 7 O at 2.27 to 2.49 Å. One Ti lies on a 7-fold site of Hf, with 6 O at 1.75 to 2.20 Å. Those two atoms are 3.74 Å apart.", "energy_eV": {"HSE06": 25409.302}, "of_which_Kumagai_Oba_correction_eV": 0.769, "nearest_atoms": ["Sr -1.34 1.28 0.26", "Ti 1.34 -1.28 -0.26", "O 0.64 0.04 0.66", "O -0.23 -2.29 -0.46", "O 0.68 -0.55 -2.00", "O 2.09 -2.53 1.21", "O 2.95 -0.13 -1.06", "O 2.53 -2.76 -1.36", "O -0.24 3.13 -0.47", "O -2.23 -0.24 -1.27", "O -0.59 2.08 2.37", "O -2.68 -0.28 1.56", "O -3.12 2.59 1.39", "O -2.66 2.53 -1.45", "O 2.84 0.03 1.72"], "next_state_found": {"method": "HSE06", "higher_by_eV": {"HSE06": 0.16}, "net_spin_μB": 0, "structure": "One Sr lies on a 7-fold site of Hf, with 7 O at 2.26 to 2.44 Å. One Ti lies on a 7-fold site of Hf, with 7 O at 1.75 to 2.37 Å. Those two atoms are 3.92 Å apart."}}, {"method": "HSE06", "charge": -3, "stable_for_fermi_levels_eV": [4.42, 5.69], "net_spin_μB": 1, "structure": "One Sr lies on a 7-fold site of Hf, with 7 O at 2.28 to 2.49 Å. One Ti lies on a 7-fold site of Hf, with 7 O at 1.85 to 2.70 Å. Those two atoms are 3.76 Å apart. Its largest moments, in μB, are 0.89 on Ti.", "energy_eV": {"HSE06": 25413.725}, "of_which_Kumagai_Oba_correction_eV": 1.434, "nearest_atoms": ["Sr -1.37 1.26 0.25", "Ti 1.37 -1.26 -0.25", "O 0.64 0.20 0.63", "O -0.31 -2.34 -0.46", "O 0.68 -0.57 -2.07", "O 2.10 -2.66 1.29", "O 3.04 -0.10 -1.14", "O 2.53 -2.79 -1.36", "O -0.27 3.12 -0.46", "O -2.25 -0.26 -1.28", "O -0.63 2.05 2.38", "O -2.70 -0.31 1.55", "O -3.15 2.57 1.38", "O -2.68 2.51 -1.46", "O 2.84 -0.06 1.68"], "next_state_found": {"method": "HSE06", "higher_by_eV": {"HSE06": 0.12}, "net_spin_μB": 1, "structure": "One Sr lies on a 7-fold site of Hf, with 7 O at 2.27 to 2.46 Å. One Ti lies on a 7-fold site of Hf, with 7 O at 2.03 to 2.40 Å. Those two atoms are 3.98 Å apart. Its largest moments, in μB, are 0.89 on Ti."}}, {"method": "HSE06", "charge": -4, "stable_for_fermi_levels_eV": null, "net_spin_μB": 2, "structure": "One Ti lies on a 7-fold site of Hf, with 7 O at 2.14 to 2.28 Å. One Sr lies on a 7-fold site of Hf, with 7 O at 2.27 to 2.46 Å. Those two atoms are 3.93 Å apart. Its largest moments, in μB, are 1.60 on Ti.", "energy_eV": {"HSE06": 25419.588}, "of_which_Kumagai_Oba_correction_eV": 2.309}], "search": {"charges_tried": [-6, -5, -4, -3, -2, -1, 0, 1], "r2SCAN_relaxations_in_the_small_cell": 425, "r2SCAN_relaxations_in_the_main_cell": 50, "HSE06_relaxations": 35}, "host_crystal": {"lattice": "relaxed in r²SCAN", "primitive_cell_Å": ["5.1140 0.0000 -0.0063", "0.0000 5.1815 0.0000", "-0.8642 0.0000 5.2243"], "atoms_Å": ["Hf 0.8923 0.2168 1.5230", "Hf 3.3574 4.9648 3.6950", "Hf 3.7896 2.8075 1.0828", "Hf 0.4602 2.3740 4.1351", "O -0.1845 3.8465 2.7241", "O 4.4343 1.3350 2.4938", "O 4.0022 1.2557 5.1060", "O 0.2476 3.9258 0.1120", "O 1.6318 0.8613 3.4243", "O 2.6180 4.3202 1.7937", "O 2.1859 3.4521 4.4058", "O 2.0639 1.7294 0.8121"], "static_permittivity_in_r2SCAN_xx_yy_zz": [19.8, 18.3, 15.0], "supercells": {"small": {"atoms": 96, "nearest_image_Å": 10.6}, "main": {"atoms": 144, "nearest_image_Å": 12.4, "matrix": [[-1, 2, -1], [1, 2, 1], [2, -1, -1]], "k_point": [0.23, -0.23, -0.208]}, "large": {"atoms": 288, "nearest_image_Å": 15.9}}}, "notes_on_the_results": {"notes_with_values_in_HSE06_unless_they_name_another_method": ["Sr_Hf–Ti_Hf(+1) has more of the host's atoms off their sites than at -2, so its further carriers may be held by the rearranged host as much as by the defect.", "Sr_Hf–Ti_Hf(+1) wasn't searched in full, and its shape wasn't carried to further charges.", "Sr_Hf–Ti_Hf(0) has more of the host's atoms off their sites than at -2, so its further carriers may be held by the rearranged host as much as by the defect.", "Sr_Hf(+2) has more bonds between the host's anions than at -2, so its further holes may be held by the rearranged host as much as by the defect.", "Sr_Hf(+1) has more bonds between the host's anions than at -2, so its further holes may be held by the rearranged host as much as by the defect.", "Sr_Hf(0) has more of the host's atoms off their sites than at -2, so its further carriers may be held by the rearranged host as much as by the defect.", "In HSE06 the host traps a hole by itself, 0.10 eV from the band's edge, so a further one that a defect holds no more than 0.05 eV deeper isn't counted."]}, "run_times": ["search of many r²SCAN relaxations, four at a time, in the small cell, 11 runs (96 atoms): 1,681 to 4,664 s each on 16 vCPUs (AMD EPYC, Intel Xeon).", "r²SCAN relaxation, in the main cell, 52 runs: 79 to 624 s each on 8 vCPUs (AMD EPYC, Intel Xeon).", "HSE06 band edges, in the primitive cell (12 atoms): 17 s on 32 vCPUs (AMD EPYC).", "r²SCAN band edges, in the primitive cell, 2 runs (12 atoms): 8 to 42 s each on 32 vCPUs (AMD EPYC).", "HSE06 relaxation, in the main cell, 36 runs: 7 to 51 s each on one H100.", "HSE06 relaxation, in the main cell, which ended unfinished: 74 s on one H100.", "r²SCAN relaxation, in the large cell: 94 s on 32 vCPUs (AMD EPYC).", "r²SCAN relaxation, in the large cell, 4 runs: 7 to 14 s each on one H100.", "PBE0 relaxation, in the main cell, 5 runs: 6 to 13 s each on one H100.", "PBE0 band edges, in the primitive cell (12 atoms): 15 s on 32 vCPUs (AMD EPYC)."]}